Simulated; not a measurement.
{"formula": "Ta4FeRu3", "space_group": "I4/mmm", "property": "orbital make-up of the electronic states", "method": {"name": "r²SCAN, with Löwdin's projections of the states", "program": "our DFT code", "known_error": "In our tests on 61 crystals, our DFT code and VASP agreed within 0.05 eV on a centre and 1 point on a share nine times in ten, but another choice of orbitals often changes a share by 10 to 60% of itself, and typically moves a centre by 0.1 eV, or by 0.3 for an early metal's d and 0.7 for a metal's p."}, "notes": ["Our DFT code projects the states on free atoms' orbitals, made orthogonal by Löwdin's method, and our own script averages over energy, so counts and shares are approximate.", "A shell's centre is the mean energy of the middle 80% of its filled states, over all its element's atoms, and its marks are the means around their 10% and 90% points. Its count includes its share of the bonds, so a formally empty shell has one too.", "Energies are from the Fermi level, and states are counted down to −12 eV, or −17 for Ta 5d. A shell may have gaps between its marks, so its centre is a mean and needn't be a level. Weight in a distant band can pull a mark far out, and the centre too.", "Densities of states are of both spins, and are converged to about 5%, except beside narrow peaks and in dips. Those at the Fermi level are averaged over about 0.1 eV, so beside a steep edge they take in its tail.", "The rest of the states lies in shells that aren't named, such as most elements' outer s, or in no orbital, as between the atoms. Most metals' empty p shells aren't projected on, so their neighbours' counts and shares take in part of that weight.", "These states are calculated without spin–orbit coupling, which would split Ta 5d.", "The remaining notes are on the crystal's structure and ground state.", "r²SCAN puts the magnetic metals Cr, Fe and Co too low in energy beside many of their compounds, so one that has been made can seem unstable, most of all where that element is among its competing phases.", "A non-collinear magnetic order, of which none was calculated, may be lower.", "r²SCAN can give a metal moments that are too large, or that the real one lacks, and can choose the wrong order."], "caution": "The crystal's structure or ground state is in some doubt; see the notes after the results.", "values": {"filled_shells": {"Ta 5d": {"electrons_per_atom": 3.9, "centre_eV": -3.46, "lower_mark_eV": -5.6, "upper_mark_eV": -0.9}, "Fe 3d": {"electrons_per_atom": 6.8, "centre_eV": -2.5, "lower_mark_eV": -4.5, "upper_mark_eV": -1.0}, "Ru 4d": {"electrons_per_atom": 7.3, "centre_eV": -3.77, "lower_mark_eV": -5.6, "upper_mark_eV": -1.9}}, "states_at_the_fermi_level_per_eV_per_atom": 0.66, "mean_states_per_eV_per_atom_in_ranges_from_the_fermi_level": {"−1.5 to 0 eV": 0.51, "−0.3 to 0 eV": 0.47, "0 to 0.3 eV": 0.99, "0 to 1.5 eV": 1.32}, "shares_at_the_fermi_level_percent": {"Ta 5d": 52, "Ru 4d": 34, "Fe 3d": 5, "the rest": 9}, "states_at_the_fermi_level_per_eV_per_atom_of_its_element": {"Ta 5d": 0.7, "Fe 3d": 0.27, "Ru 4d": 0.6}}, "structure": {"cell": {"a": 4.421, "c": 12.651}, "sites": [["Ta", "8g", 0, 0.5, 0.1216], ["Fe", "2a", 0, 0, 0], ["Ru", "2b", 0, 0, 0.5], ["Ru", "4e", 0, 0, 0.2514]], "relaxed_in": "r²SCAN", "starting_structure": "a calculated one from the Alexandria database"}, "ground_state": {"method": "r²SCAN", "program": "our DFT code", "energy_above_hull_meV_per_atom": 44, "magnetic_order": "ferromagnetic", "kind_of_order_is_decided_in_this_method": false}, "notes_on_the_results": {"notes": ["Within 1.5 eV of the Fermi level the density of states, per eV and atom and averaged over about 0.1 eV, is highest (1.56) at +0.75 eV. Within 1.5 eV of the Fermi level it is lowest (0.39) at −0.25 eV.", "The remaining notes are on the crystal's structure and ground state.", "The magnetic order is undecided, since the lowest states are too close to rank with confidence."]}, "run_times": {"this_property": ["Our DFT code, r²SCAN single point with density of states (8 atoms, 9×9×9 k-mesh, 16×16×16 k-mesh for the density of states, spin-polarised): 56 s on 16 vCPUs (AMD EPYC)."]}}